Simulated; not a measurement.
{"formula": "C3H8BrNPd", "space_group": "P2_1/c", "property": "effective masses", "method": {"name": "r²SCAN+rVV10 without spin–orbit coupling or phonons, as the bare bands' conductivity masses, averaged over each edge's carriers at 300 K", "program": "The DFT code and BoltzTraP2 26.3.1"}, "notes": ["A carrier's mass is the harmonic mean over directions.", "The distance to the next band is the least at one k-point, among the states within 0.1 eV of the edge.", "A density-of-states mass gives the effective density of states at 300 K, and can lie under the conductivity mass where a band isn't parabolic.", "Coordinates of k are in the reciprocal axes of the conventional cell.", "The remaining notes are on the crystal's structure and ground state.", "In a crystal of molecules, the gap in r²SCAN+rVV10 was typically 35 to 45% narrower than by G₀W₀ in our tests."], "caution": "Some of these results are doubtful; see the notes after them.", "structure": {"cell": {"a": 5.877, "b": 11.173, "c": 10.171, "beta": 117.05}, "sites": [["N", "4e", 0.2595, 0.1463, 0.4178], ["H", "4e", 0.1574, 0.2185, 0.3588], ["H", "4e", 0.1775, 0.1154, 0.4806], ["H", "4e", 0.1873, 0.0707, 0.9855], ["H", "4e", 0.2112, 0.6473, 0.5427], ["H", "4e", 0.4409, 0.1732, 0.4869], ["H", "4e", 0.3018, 0.5829, 0.2237], ["H", "4e", 0.5382, 0.6267, 0.6926], ["H", "4e", 0.4837, 0.2092, 0.1836], ["Pd", "4e", 0.2761, 0.0166, 0.2696], ["C", "4e", 0.3451, 0.0357, 0.085], ["C", "4e", 0.3547, 0.5869, 0.6196], ["C", "4e", 0.5088, 0.1132, 0.1977], ["Br", "4e", 0.0667, 0.6396, 0.8566]], "relaxed_in": "r²SCAN+rVV10", "starting_structure": "a measured one from the Crystallography Open Database"}, "values": {"electron_mass_mₑ": 1.3, "electron_masses_by_direction_mₑ": {"at 2° from [10−1]": 0.55, "along b": 2.8, "at 20° from the normal to the bc plane": 14}, "electron_density_of_states_mass_mₑ": 2.7, "effective_density_of_conduction_states_at_300_K_per_cm3": 1.1e+20, "conduction_bottom_at": "Γ", "distance_to_the_next_conduction_band_eV": 0.05, "hole_mass_mₑ": 17, "hole_masses_by_direction_mₑ": {"along c": 9.6, "normal to the bc plane": 24, "along b": 31}, "hole_density_of_states_mass_mₑ": 15, "effective_density_of_valence_states_at_300_K_per_cm3": 1.4e+21, "valence_top_at": "near k = (0.24, 0, 0.19)", "distance_to_the_next_valence_band_eV": 0.0}, "ground_state": {"method": "r²SCAN+rVV10", "program": "dft", "energy_above_hull_meV_per_atom": 161, "magnetic_order": "none"}, "notes_on_the_results": {"notes": ["HSE06 puts the valence top near k = (0.17, 0, 0.13), so the holes' masses may differ from these."], "on_the_method": {"known_error": "We have no test on crystals of molecules or on bands as narrow as its holes', whose masses depend strongly on the functional, and whose real carriers often hop as small polarons."}}, "run_times": {"this_property": ["r²SCAN+rVV10 single point with band energies, 7 runs (56 atoms, 20 k-points): from 10 s (bands at 1 k-point) to 42 s (bands at 320 k-points) on 16 vCPUs, summing to 3.2 min.", "BoltzTraP2, band interpolation and Boltzmann transport (56 atoms, 16 bands, 496 irreducible k-points): 16 s on 4 vCPUs (AMD EPYC).", "Together these used 53 vCPU-minutes."]}}